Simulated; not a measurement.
{"formula": "HfZrPd2", "space_group": "Amm2", "property": "orbital make-up of the electronic states", "method": {"name": "r²SCAN, with Löwdin's projections of the states", "program": "our DFT code", "known_error": "In our tests on 61 crystals, our DFT code and VASP agreed within 0.05 eV on a centre and 1 point on a share nine times in ten, but another choice of orbitals often changes a share by 10 to 60% of itself, and typically moves a centre by 0.1 eV, or by 0.3 for an early metal's d and 0.7 for a metal's p."}, "notes": ["Our DFT code projects the states on free atoms' orbitals, made orthogonal by Löwdin's method, and our own script averages over energy, so counts and shares are approximate.", "A shell's centre is the mean energy of the middle 80% of its filled states, over all its element's atoms, and its marks are the means around their 10% and 90% points. Its count includes its share of the bonds, so a formally empty shell has one too.", "Energies are from the Fermi level, and states are counted down to −12 eV, or −17 for Hf 5d and Zr 4d. A shell may have gaps between its marks, so its centre is a mean and needn't be a level. Weight in a distant band can pull a mark far out, and the centre too.", "Densities of states are of both spins, and are converged to about 5%, except beside narrow peaks and in dips. Those at the Fermi level are averaged over about 0.1 eV, so beside a steep edge they take in its tail.", "The rest of the states lies in shells that aren't named, such as most elements' outer s, or in no orbital, as between the atoms. Most metals' empty p shells aren't projected on, so their neighbours' counts and shares take in part of that weight.", "These states are calculated without spin–orbit coupling, which would split Hf 5d."], "values": {"filled_shells": {"Hf 5d": {"electrons_per_atom": 2.9, "centre_eV": -2.49, "lower_mark_eV": -5.1, "upper_mark_eV": -0.3}, "Zr 4d": {"electrons_per_atom": 2.9, "centre_eV": -2.41, "lower_mark_eV": -5.1, "upper_mark_eV": -0.3}, "Pd 4d": {"electrons_per_atom": 9.1, "centre_eV": -4.13, "lower_mark_eV": -5.2, "upper_mark_eV": -2.9}}, "states_at_the_fermi_level_per_eV_per_atom": 0.53, "mean_states_per_eV_per_atom_in_ranges_from_the_fermi_level": {"−1.5 to 0 eV": 0.62, "−0.3 to 0 eV": 0.64, "0 to 0.3 eV": 0.53, "0 to 1.5 eV": 0.96}, "shares_at_the_fermi_level_percent": {"Zr 4d": 36, "Hf 5d": 30, "Pd 4d": 10, "the rest": 24}, "states_at_the_fermi_level_per_eV_per_atom_of_its_element": {"Hf 5d": 0.63, "Zr 4d": 0.75, "Pd 4d": 0.11}}, "structure": {"cell": {"a": 4.345, "b": 3.331, "c": 10.359}, "sites": [["Hf", "2a", 0, 0, 0], ["Zr", "2b", 0.5, 0, 0.2827], ["Pd", "2a", 0, 0, 0.73], ["Pd", "2b", 0.5, 0, 0.5516]], "relaxed_in": "r²SCAN", "starting_structure": "a calculated one from the Open Quantum Materials Database"}, "ground_state": {"method": "r²SCAN", "program": "our DFT code", "energy_above_hull_meV_per_atom": 0, "magnetic_order": "none"}, "notes_on_the_results": {"notes": ["Within 1.5 eV of the Fermi level the density of states, per eV and atom and averaged over about 0.1 eV, is highest (1.40) at +0.55 eV. Within 1.5 eV of the Fermi level it is lowest (0.29) at the lower end of that range."]}, "run_times": {"this_property": ["Our DFT code, r²SCAN single point with density of states (4 atoms, 968 k-points, 6,615-point k-mesh for the density of states): 38 s on 16 vCPUs (AMD EPYC)."]}}